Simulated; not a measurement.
{"series": "A molecule breaks one of a surface atom's bonds (the etchant: HF; the proton's relay: H₂O; the surface: Si₀.₅Ge₀.₅(100)-(2×1), with one H on each dimer atom; the site: 6; the atom's end groups at first: F; the kind of bond: one to the solid; the earlier steps' gas: HF)", "what_changes": "the number of earlier steps on that atom, and where an atom has unlike bonds the one that breaks", "about": "These values are gathered from the members' own records, and the series may have further members that aren't given here. A pair of members is compared in the methods that have both. The methods disagree on it if two put it in opposite orders, each by more than any stated margin, and it's otherwise too close to tell if one is within that margin. Signs are counted likewise. A percentage is null where the mean size is within the margin. Agreement between methods doesn't show that they're right.", "quantities": [{"quantity": "the barrier from the lowest earlier minimum on the surface to the saddle, in eV", "methods_and_checks": ["Plane-wave PAW DFT on slabs in VASP 6.6.1, with no zero-point terms. A learned potential proposed the structures, r²SCAN+rVV10 converged them, and any other method is a single point on those. Where 17 saddles from the same search were set against experiments, mostly for small molecules on silicon and metals, r²SCAN+rVV10's energy from the gas was off by 0.38 eV on average (70% of their mean size), and too low in 16. Against seven measured activation energies of eliminations from silanes, halodisilanes and germanes in the gas, r²SCAN+rVV10 with zero-point terms was off by 0.18 eV on average (8%), and missed our mark on the changes between like reactions (0.28 eV off, or about 100% of their mean size). On those molecules ωB97M-V (7%) and CCSD(T) (5%) met our marks. The highest step of one atom's removal didn't predict the measured activation energies of eight whole etches of Si and SiO₂, and missed our mark. Three of those, all by halogens or their atoms, had a stage for which no path to a stable product was found, and the other five were off by 0.8 eV on average (about 80%). These checks, and any counts of repeated searches, are from calculations in our DFT code, another code. The quickest 26 of 28 steps that were searched afresh in both codes had the same sort of outcome, though in one a search found only a part of the path. Their r²SCAN+rVV10 barriers and other energies differed by a mean 0.018 eV (under 2%), and by at most 0.05 eV but for two reaction energies (0.13 and 0.28 eV), whose searches probably found different products. The other 2 weren't compared. RPBE has no dispersion term, so can put a state that dispersion binds, as it does a large adsorbed molecule, far too high. The methods' agreement is therefore also counted without it. A value “on a cluster” is a hybrid's on the slab, corrected to the named method on a cluster that is cut from it, and so isn't independent of that hybrid's."]}, {"quantity": "the largest rise on the whole way from the reactants to the products, any desorption included, in eV", "methods_and_checks": ["Plane-wave PAW DFT on slabs in VASP 6.6.1, with no zero-point terms. A learned potential proposed the structures, r²SCAN+rVV10 converged them, and any other method is a single point on those. Where 17 saddles from the same search were set against experiments, mostly for small molecules on silicon and metals, r²SCAN+rVV10's energy from the gas was off by 0.38 eV on average (70% of their mean size), and too low in 16. Against seven measured activation energies of eliminations from silanes, halodisilanes and germanes in the gas, r²SCAN+rVV10 with zero-point terms was off by 0.18 eV on average (8%), and missed our mark on the changes between like reactions (0.28 eV off, or about 100% of their mean size). On those molecules ωB97M-V (7%) and CCSD(T) (5%) met our marks. The highest step of one atom's removal didn't predict the measured activation energies of eight whole etches of Si and SiO₂, and missed our mark. Three of those, all by halogens or their atoms, had a stage for which no path to a stable product was found, and the other five were off by 0.8 eV on average (about 80%). These checks, and any counts of repeated searches, are from calculations in our DFT code, another code. The quickest 26 of 28 steps that were searched afresh in both codes had the same sort of outcome, though in one a search found only a part of the path. Their r²SCAN+rVV10 barriers and other energies differed by a mean 0.018 eV (under 2%), and by at most 0.05 eV but for two reaction energies (0.13 and 0.28 eV), whose searches probably found different products. The other 2 weren't compared. RPBE has no dispersion term, so can put a state that dispersion binds, as it does a large adsorbed molecule, far too high. The methods' agreement is therefore also counted without it. A value “on a cluster” is a hybrid's on the slab, corrected to the named method on a cluster that is cut from it, and so isn't independent of that hybrid's."]}, {"quantity": "the saddle's energy from the gas, in eV", "methods_and_checks": ["Plane-wave PAW DFT on slabs in VASP 6.6.1, with no zero-point terms. A learned potential proposed the structures, r²SCAN+rVV10 converged them, and any other method is a single point on those. Where 17 saddles from the same search were set against experiments, mostly for small molecules on silicon and metals, r²SCAN+rVV10's energy from the gas was off by 0.38 eV on average (70% of their mean size), and too low in 16. Against seven measured activation energies of eliminations from silanes, halodisilanes and germanes in the gas, r²SCAN+rVV10 with zero-point terms was off by 0.18 eV on average (8%), and missed our mark on the changes between like reactions (0.28 eV off, or about 100% of their mean size). On those molecules ωB97M-V (7%) and CCSD(T) (5%) met our marks. The highest step of one atom's removal didn't predict the measured activation energies of eight whole etches of Si and SiO₂, and missed our mark. Three of those, all by halogens or their atoms, had a stage for which no path to a stable product was found, and the other five were off by 0.8 eV on average (about 80%). These checks, and any counts of repeated searches, are from calculations in our DFT code, another code. The quickest 26 of 28 steps that were searched afresh in both codes had the same sort of outcome, though in one a search found only a part of the path. Their r²SCAN+rVV10 barriers and other energies differed by a mean 0.018 eV (under 2%), and by at most 0.05 eV but for two reaction energies (0.13 and 0.28 eV), whose searches probably found different products. The other 2 weren't compared. RPBE has no dispersion term, so can put a state that dispersion binds, as it does a large adsorbed molecule, far too high. The methods' agreement is therefore also counted without it. A value “on a cluster” is a hybrid's on the slab, corrected to the named method on a cluster that is cut from it, and so isn't independent of that hybrid's."], "members": [{"member": "0, (*GeH)(*Si)₂SiF, bond to *GeH (a dimer bond)", "note": "Its own record lists a doubt.", "r²SCAN+rVV10": -0.08, "HSE06-D3(BJ)": 0.14, "rev-vdW-DF2": 0.0, "RPBE": 0.88, "ωB97M-V on a cluster": 0.19}, {"member": "0, (*GeH)(*Si)₂SiF, bond to *Si (a back bond)", "note": "Its own record lists a doubt.", "r²SCAN+rVV10": 0.22, "HSE06-D3(BJ)": 0.43, "rev-vdW-DF2": 0.3, "RPBE": 1.21, "ωB97M-V on a cluster": 0.46}, {"member": "1, (*Si)₂SiF₂, bond to *Si (a back bond)", "note": "Its own record lists a doubt.", "r²SCAN+rVV10": 0.32, "CCSD(T) on a cluster": 0.85, "HSE06-D3(BJ)": 0.61, "rev-vdW-DF2": 0.42, "RPBE": 1.3, "ωB97M-V on a cluster": 0.65}, {"member": "2, (*Si)SiF₃, bond to *Si (a back bond)", "note": "Only a later part of the step has a saddle. Earlier steps left its group in a pit, and the value includes the relief of any strain there."}], "agreement": {"margin": 0.03, "all methods but RPBE and ωB97M-V on a cluster and CCSD(T) on a cluster": {"on_each_member's_sign": {"agree": 2, "disagree": 1}, "on_each_pair's_order": {"agree": 3, "disagree": 0}}, "all methods": {"on_each_member's_sign": {"agree": 2, "disagree": 1}, "on_each_pair's_order": {"agree": 3, "disagree": 0}}, "HSE06-D3(BJ) against r²SCAN+rVV10": {"on_each_member's_sign": {"agree": 2, "disagree": 1}, "on_each_pair's_order": {"agree": 3, "disagree": 0}, "mean_difference": 0.24, "mean_absolute_difference_as_percent_of_the_mean_size": 116.1, "mean_absolute_difference_in_changes_between_members_as_percent_of_their_mean_size": 20.0}, "rev-vdW-DF2 against r²SCAN+rVV10": {"on_each_member's_sign": {"agree": 2, "disagree": 0, "too_close_to_tell": 1}, "on_each_pair's_order": {"agree": 3, "disagree": 0}, "mean_difference": 0.0867, "mean_absolute_difference_as_percent_of_the_mean_size": 41.9, "mean_absolute_difference_in_changes_between_members_as_percent_of_their_mean_size": 5.0}, "RPBE against r²SCAN+rVV10": {"on_each_member's_sign": {"agree": 2, "disagree": 1}, "on_each_pair's_order": {"agree": 3, "disagree": 0}, "mean_difference": 0.977, "mean_absolute_difference_as_percent_of_the_mean_size": 472.6, "mean_absolute_difference_in_changes_between_members_as_percent_of_their_mean_size": 7.5}, "ωB97M-V on a cluster against r²SCAN+rVV10": {"on_each_member's_sign": {"agree": 2, "disagree": 1}, "on_each_pair's_order": {"agree": 3, "disagree": 0}, "mean_difference": 0.28, "mean_absolute_difference_as_percent_of_the_mean_size": 135.5, "mean_absolute_difference_in_changes_between_members_as_percent_of_their_mean_size": 22.5}}}, {"quantity": "the adsorption energy, in eV", "methods_and_checks": ["Plane-wave PAW DFT on slabs in VASP 6.6.1, with no zero-point terms. A learned potential proposed the structures, r²SCAN+rVV10 converged them, and any other method is a single point on those. Where 17 saddles from the same search were set against experiments, mostly for small molecules on silicon and metals, r²SCAN+rVV10's energy from the gas was off by 0.38 eV on average (70% of their mean size), and too low in 16. Against seven measured activation energies of eliminations from silanes, halodisilanes and germanes in the gas, r²SCAN+rVV10 with zero-point terms was off by 0.18 eV on average (8%), and missed our mark on the changes between like reactions (0.28 eV off, or about 100% of their mean size). On those molecules ωB97M-V (7%) and CCSD(T) (5%) met our marks. The highest step of one atom's removal didn't predict the measured activation energies of eight whole etches of Si and SiO₂, and missed our mark. Three of those, all by halogens or their atoms, had a stage for which no path to a stable product was found, and the other five were off by 0.8 eV on average (about 80%). These checks, and any counts of repeated searches, are from calculations in our DFT code, another code. The quickest 26 of 28 steps that were searched afresh in both codes had the same sort of outcome, though in one a search found only a part of the path. Their r²SCAN+rVV10 barriers and other energies differed by a mean 0.018 eV (under 2%), and by at most 0.05 eV but for two reaction energies (0.13 and 0.28 eV), whose searches probably found different products. The other 2 weren't compared. RPBE has no dispersion term, so can put a state that dispersion binds, as it does a large adsorbed molecule, far too high. The methods' agreement is therefore also counted without it. A value “on a cluster” is a hybrid's on the slab, corrected to the named method on a cluster that is cut from it, and so isn't independent of that hybrid's."]}, {"quantity": "the reaction energy, in eV", "methods_and_checks": ["Plane-wave PAW DFT on slabs in VASP 6.6.1, with no zero-point terms. A learned potential proposed the structures, r²SCAN+rVV10 converged them, and any other method is a single point on those. Where 17 saddles from the same search were set against experiments, mostly for small molecules on silicon and metals, r²SCAN+rVV10's energy from the gas was off by 0.38 eV on average (70% of their mean size), and too low in 16. Against seven measured activation energies of eliminations from silanes, halodisilanes and germanes in the gas, r²SCAN+rVV10 with zero-point terms was off by 0.18 eV on average (8%), and missed our mark on the changes between like reactions (0.28 eV off, or about 100% of their mean size). On those molecules ωB97M-V (7%) and CCSD(T) (5%) met our marks. The highest step of one atom's removal didn't predict the measured activation energies of eight whole etches of Si and SiO₂, and missed our mark. Three of those, all by halogens or their atoms, had a stage for which no path to a stable product was found, and the other five were off by 0.8 eV on average (about 80%). These checks, and any counts of repeated searches, are from calculations in our DFT code, another code. The quickest 26 of 28 steps that were searched afresh in both codes had the same sort of outcome, though in one a search found only a part of the path. Their r²SCAN+rVV10 barriers and other energies differed by a mean 0.018 eV (under 2%), and by at most 0.05 eV but for two reaction energies (0.13 and 0.28 eV), whose searches probably found different products. The other 2 weren't compared. RPBE has no dispersion term, so can put a state that dispersion binds, as it does a large adsorbed molecule, far too high. The methods' agreement is therefore also counted without it. A value “on a cluster” is a hybrid's on the slab, corrected to the named method on a cluster that is cut from it, and so isn't independent of that hybrid's."], "members": [{"member": "0, (*GeH)(*Si)₂SiF, bond to *GeH (a dimer bond)", "note": "Its own record lists a doubt.", "r²SCAN+rVV10": -1.51, "HSE06-D3(BJ)": -1.33, "rev-vdW-DF2": -1.35, "RPBE": -0.94, "ωB97M-V on a cluster": -1.52}, {"member": "0, (*GeH)(*Si)₂SiF, bond to *Si (a back bond)", "note": "Its own record lists a doubt.", "r²SCAN+rVV10": -0.98, "HSE06-D3(BJ)": -0.75, "rev-vdW-DF2": -0.84, "RPBE": -0.47, "ωB97M-V on a cluster": -0.98}, {"member": "1, (*Si)₂SiF₂, bond to *Si (a back bond)", "note": "Its own record lists a doubt.", "r²SCAN+rVV10": -1.3, "CCSD(T) on a cluster": -1.27, "HSE06-D3(BJ)": -1.08, "rev-vdW-DF2": -1.1, "RPBE": -0.77, "ωB97M-V on a cluster": -1.32}, {"member": "2, (*Si)SiF₃, bond to *Si (a back bond)", "note": "Its own record lists a doubt. Earlier steps left its group in a pit, and the value includes the relief of any strain there.", "r²SCAN+rVV10": -1.43, "HSE06-D3(BJ)": -1.21, "rev-vdW-DF2": -1.23, "RPBE": -1.72, "ωB97M-V on a cluster": -1.42}], "agreement": {"margin": 0.03, "all methods but RPBE and ωB97M-V on a cluster and CCSD(T) on a cluster": {"on_each_member's_sign": {"agree": 4, "disagree": 0}, "on_each_pair's_order": {"agree": 6, "disagree": 0}}, "all methods": {"on_each_member's_sign": {"agree": 4, "disagree": 0}, "on_each_pair's_order": {"agree": 5, "disagree": 1}}, "HSE06-D3(BJ) against r²SCAN+rVV10": {"on_each_member's_sign": {"agree": 4, "disagree": 0}, "on_each_pair's_order": {"agree": 6, "disagree": 0}, "mean_difference": 0.212, "mean_absolute_difference_as_percent_of_the_mean_size": 16.3, "mean_absolute_difference_in_changes_between_members_as_percent_of_their_mean_size": 8.7}, "rev-vdW-DF2 against r²SCAN+rVV10": {"on_each_member's_sign": {"agree": 4, "disagree": 0}, "on_each_pair's_order": {"agree": 6, "disagree": 0}, "mean_difference": 0.175, "mean_absolute_difference_as_percent_of_the_mean_size": 13.4, "mean_absolute_difference_in_changes_between_members_as_percent_of_their_mean_size": 12.8}, "RPBE against r²SCAN+rVV10": {"on_each_member's_sign": {"agree": 4, "disagree": 0}, "on_each_pair's_order": {"agree": 5, "disagree": 1}, "mean_difference": 0.33, "mean_absolute_difference_as_percent_of_the_mean_size": 36.4, "mean_absolute_difference_in_changes_between_members_as_percent_of_their_mean_size": 151.2}, "ωB97M-V on a cluster against r²SCAN+rVV10": {"on_each_member's_sign": {"agree": 4, "disagree": 0}, "on_each_pair's_order": {"agree": 6, "disagree": 0}, "mean_difference": -0.005, "mean_absolute_difference_as_percent_of_the_mean_size": 0.8, "mean_absolute_difference_in_changes_between_members_as_percent_of_their_mean_size": 5.8}}}]}